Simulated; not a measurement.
{"material": "amorphous Ti₀.₈Ga₀.₂O₁.₆₃N₀.₁₈ on GaN", "family": "amorphous insulators on GaN and silicon carbide", "design": {"channel": "GaN", "host": "Ti", "guest": "Ga", "share": 0.2, "nitrogen": 0.1}, "what": "one cell of amorphous Ti₀.₈Ga₀.₂O₁.₆₃N₀.₁₈", "formula": "Ga8Ti32N8O64", "method": "Quenched from the melt with the learned potential PET-MAD, which also gave the vibrations, and relaxed with its cell in r²SCAN (our DFT code). The gap with vibrations is from one snapshot, so its difference from the gap at rest is noisy. A gap is at Γ. It passes over one filled level for every 20 anions, and up to as many empty ones that are spread over fewer than ten atoms. The number of empty levels that are passed over is 1 in r²SCAN, 0 in HSE06, and in dielectric-dependent PBE0 0 at rest and 3 in the snapshot. So those four gaps may not all end on the same level. With no empty level passed over in each, and the same filled ones, the gaps would be 2.71, 3.75, 4.07 and 3.69 eV. This cell has a bond between two anions. With no level passed over, filled or empty, its r²SCAN gap is 1.42 eV. Our DFT code is version 0.2.0, and VASP is version 6.6.1, in our patched build r10. PET-MAD gives forces in two ways, as the gradient of its energy and by a quicker direct prediction, which needn't agree with it. This cell was quenched with the gradient, and the glasses in the method's own check against measurements with the direct forces. The optical permittivity is from r²SCAN in VASP.", "check_against_measurements": {"summary": "Barriers for holes were compared with 18 photoemission values from three groups, mostly of simple oxides on GaN. A change of insulator within one group's values was 0.63 eV off, against 1.03 eV for predicting no change, but among the metal oxides alone it was hardly better than predicting no change. Barriers for electrons failed the same check (1.6 eV off, no better than no change), and oxynitrides, the interface's own dipole and the other properties are unchecked.", "properties": {"barrier for holes": {"bar": "missed, with an error in a change of 0.63 eV, where 0.5 was allowed and predicting no change gives 1.03", "least_change_taken_as_resolved": "0.65 eV"}}, "failed": {"barrier for electrons": "an error in a change of 1.63 eV, against a bar of 0.50 and 1.60 for predicting no change"}}, "known_limit": "Against 12 measured cases on GaN and SiC, ten of this method's conduction edges were within about 0.8 eV, as often high as low. MgO's was about 3 eV too low, and that of an oxide of Al and Ti 1.5 eV too high. So a change in the barrier for electrons between insulators was no better than predicting none.", "caveats": ["By our own rule, a cell is partly crystallised if its cations' strongest Bragg peak is over half a perfect crystal's. Glassy ones have 0.15 to 0.4 of it, and some lie between.", "The hybrid's gaps of these glasses can miss those of real films by about 2 eV either way. Silica's is 9.9 eV against a measured 8.9 (Afanas'ev and Stesmans, 2000), and MgO's barriers on GaN are 2.3 eV for holes and 0.1 for electrons, against a measured 1.2 and 2.8 (Supardan and colleagues, 2019)."], "quench_ps": 13.8, "partly_crystallised": false, "density_g_cm3": 3.732, "optical_permittivity_zz": 5.05, "gap_ev": {"r2scan": 2.762, "hse06": 3.752, "dielectric_dependent_pbe0": 4.065, "dielectric_dependent_pbe0_with_vibrations": 3.927}, "cations": {"Ga": {"anions_around": 4.375, "median_bond_angstrom": 1.885}, "Ti": {"anions_around": 5.219, "median_bond_angstrom": 1.913}}, "largest_force_left_ev_angstrom": 0.052, "structure_from_learned_potential": {"lattice_angstrom": [[11.279, 0.0, 0.0], [0.0, 11.279, 0.0], [0.0, 0.0, 11.279]], "sites_fractional": [["Ga", 0.9933, 0.5768, 0.8399], ["O", 0.5995, 0.5567, 0.7579], ["Ti", 0.4586, 0.0556, 0.9372], ["O", 0.486, 0.9266, 0.5035], ["Ti", 0.5584, 0.1824, 0.6054], ["Ti", 0.8565, 0.3322, 0.6852], ["Ga", 0.2961, 0.3796, 0.2662], ["O", 0.2671, 0.7672, 0.0657], ["O", 0.4605, 0.9202, 0.8547], ["N", 0.0446, 0.9416, 0.99], ["O", 0.9694, 0.6273, 0.44], ["Ti", 0.4869, 0.024, 0.377], ["Ti", 0.7555, 0.0686, 0.0334], ["O", 0.9393, 0.209, 0.7683], ["O", 0.6119, 0.1039, 0.9636], ["O", 0.3448, 0.3173, 0.1292], ["O", 0.6404, 0.7503, 0.3801], ["Ti", 0.8058, 0.7793, 0.9773], ["O", 0.0995, 0.1565, 0.5015], ["Ga", 0.7474, 0.0723, 0.7461], ["O", 0.1482, 0.7464, 0.5925], ["O", 0.1102, 0.5262, 0.7238], ["Ga", 0.2549, 0.4502, 0.7337], ["Ti", 0.7085, 0.1603, 0.3329], ["O", 0.8345, 0.0385, 0.8835], ["O", 0.5324, 0.3396, 0.9634], ["O", 0.8101, 0.7804, 0.5505], ["O", 0.9616, 0.4074, 0.0494], ["O", 0.1466, 0.0689, 0.7368], ["O", 0.9078, 0.425, 0.8174], ["Ti", 0.0337, 0.3733, 0.2014], ["Ti", 0.3709, 0.3262, 0.9723], ["O", 0.8904, 0.0879, 0.1348], ["O", 0.2, 0.6944, 0.3518], ["O", 0.633, 0.6943, 0.9605], ["Ti", 0.6736, 0.8404, 0.2251], ["Ti", 0.8537, 0.4241, 0.4221], ["O", 0.7588, 0.3163, 0.3669], ["Ti", 0.8397, 0.5484, 0.1091], ["O", 0.382, 0.4755, 0.362], ["N", 0.2884, 0.45, 0.8962], ["O", 0.6207, 0.9891, 0.2799], ["Ti", 0.9411, 0.2945, 0.9244], ["Ga", 0.5388, 0.7548, 0.5133], ["O", 0.7551, 0.5529, 0.3878], ["O", 0.1241, 0.643, 0.9339], ["Ga", 0.5898, 0.5679, 0.3303], ["Ti", 0.3916, 0.8513, 0.1375], ["Ti", 0.5785, 0.6154, 0.0965], ["Ti", 0.2783, 0.1691, 0.7282], ["O", 0.5877, 0.0511, 0.7128], ["Ti", 0.0446, 0.0822, 0.1158], ["N", 0.696, 0.4704, 0.0967], ["O", 0.4049, 0.9995, 0.0767], ["Ti", 0.0955, 0.7653, 0.0391], ["Ti", 0.1483, 0.9145, 0.6312], ["Ti", 0.062, 0.6181, 0.5911], ["O", 0.823, 0.9773, 0.6403], ["Ti", 0.813, 0.709, 0.412], ["O", 0.2235, 0.9599, 0.4742], ["O", 0.5513, 0.5738, 0.4992], ["O", 0.3941, 0.6762, 0.8486], ["O", 0.1255, 0.0274, 0.2493], ["O", 0.3623, 0.5138, 0.6295], ["N", 0.3494, 0.1798, 0.8797], ["O", 0.6807, 0.1951, 0.1657], ["O", 0.9584, 0.3715, 0.5665], ["O", 0.9979, 0.3434, 0.3635], ["N", 0.5519, 0.7915, 0.6738], ["O", 0.4273, 0.5682, 0.0649], ["O", 0.7653, 0.693, 0.1525], ["O", 0.5192, 0.3338, 0.6329], ["O", 0.3572, 0.1106, 0.34], ["O", 0.3727, 0.8878, 0.2911], ["Ti", 0.5534, 0.7001, 0.8125], ["O", 0.0175, 0.8973, 0.7496], ["O", 0.9217, 0.5057, 0.2486], ["Ti", 0.8665, 0.9482, 0.4788], ["Ti", 0.3222, 0.5608, 0.4833], ["O", 0.0118, 0.9244, 0.5118], ["O", 0.7662, 0.8044, 0.8244], ["O", 0.3971, 0.1186, 0.6315], ["O", 0.7311, 0.9124, 0.0747], ["O", 0.7271, 0.2202, 0.675], ["O", 0.0952, 0.2364, 0.1616], ["O", 0.2209, 0.2823, 0.3752], ["O", 0.8322, 0.0867, 0.3987], ["O", 0.8371, 0.8467, 0.3316], ["O", 0.7504, 0.4349, 0.5912], ["O", 0.2137, 0.3057, 0.6592], ["Ti", 0.4624, 0.9305, 0.6866], ["Ti", 0.2006, 0.0972, 0.3743], ["O", 0.7928, 0.2539, 0.9668], ["N", 0.5383, 0.7729, 0.1592], ["O", 0.0483, 0.168, 0.9554], ["N", 0.5828, 0.153, 0.4437], ["Ti", 0.3063, 0.6072, 0.9577], ["O", 0.159, 0.4778, 0.2258], ["Ti", 0.112, 0.3109, 0.4965], ["Ti", 0.5927, 0.4762, 0.6211], ["Ti", 0.0107, 0.0446, 0.8377], ["Ga", 0.8737, 0.8191, 0.7043], ["N", 0.9579, 0.8543, 0.9924], ["O", 0.9421, 0.663, 0.7048], ["O", 0.8851, 0.6239, 0.9638], ["O", 0.3806, 0.7181, 0.4812], ["Ga", 0.2811, 0.8238, 0.4093], ["O", 0.0398, 0.7018, 0.1789], ["O", 0.2976, 0.8991, 0.6835], ["Ti", 0.6617, 0.315, 0.0507], ["Ti", 0.0777, 0.6106, 0.3033], ["O", 0.1621, 0.5048, 0.4937]]}, "structure_after_r2scan": {"lattice_angstrom": [[11.185, 0.056, -0.23], [0.056, 11.391, -0.072], [-0.23, -0.072, 11.269]], "sites_fractional": [["Ga", 0.9982, 0.5706, 0.8293], ["O", 0.5661, 0.5774, 0.773], ["Ti", 0.4561, 0.0368, 0.9419], ["O", 0.4909, 0.9304, 0.4972], ["Ti", 0.5573, 0.1925, 0.5973], ["Ti", 0.8458, 0.3448, 0.6784], ["Ga", 0.2973, 0.3606, 0.2719], ["O", 0.2579, 0.7384, 0.0763], ["O", 0.4895, 0.911, 0.8476], ["N", 0.0309, 0.9559, 0.9922], ["O", 0.9752, 0.6359, 0.4439], ["Ti", 0.4858, 0.026, 0.3665], ["Ti", 0.7592, 0.0634, 0.0255], ["O", 0.9098, 0.2055, 0.7748], ["O", 0.6004, 0.0934, 0.9932], ["O", 0.3406, 0.311, 0.1272], ["O", 0.6395, 0.7485, 0.3778], ["Ti", 0.8076, 0.7763, 0.9737], ["O", 0.0889, 0.1455, 0.4949], ["Ga", 0.7644, 0.0929, 0.7308], ["O", 0.1686, 0.7642, 0.6095], ["O", 0.1235, 0.5244, 0.7048], ["Ga", 0.2618, 0.4341, 0.728], ["Ti", 0.704, 0.169, 0.3365], ["O", 0.8244, 0.0338, 0.8796], ["O", 0.5287, 0.3343, 0.9658], ["O", 0.8115, 0.7862, 0.5526], ["O", 0.9604, 0.4037, 0.054], ["O", 0.1245, 0.0811, 0.7334], ["O", 0.928, 0.4212, 0.8169], ["Ti", 0.0376, 0.368, 0.2046], ["Ti", 0.3694, 0.3122, 0.9717], ["O", 0.8793, 0.0988, 0.1423], ["O", 0.1633, 0.7376, 0.3231], ["O", 0.6361, 0.7076, 0.9554], ["Ti", 0.679, 0.845, 0.2216], ["Ti", 0.8662, 0.4229, 0.4113], ["O", 0.7578, 0.3171, 0.3885], ["Ti", 0.8542, 0.5528, 0.1097], ["O", 0.3926, 0.4584, 0.361], ["N", 0.2989, 0.4404, 0.8905], ["O", 0.6201, 0.9916, 0.2735], ["Ti", 0.9328, 0.2932, 0.9268], ["Ga", 0.5337, 0.7592, 0.504], ["O", 0.7592, 0.5517, 0.4096], ["O", 0.1267, 0.6191, 0.9306], ["Ga", 0.5949, 0.5594, 0.3321], ["Ti", 0.386, 0.8323, 0.139], ["Ti", 0.5929, 0.6195, 0.0876], ["Ti", 0.2815, 0.1419, 0.7231], ["O", 0.5993, 0.0624, 0.7077], ["Ti", 0.0361, 0.0807, 0.1215], ["N", 0.7066, 0.4796, 0.0838], ["O", 0.3826, 0.9717, 0.0626], ["Ti", 0.0886, 0.7293, 0.0481], ["Ti", 0.1411, 0.9276, 0.6383], ["Ti", 0.0815, 0.6349, 0.5915], ["O", 0.8315, 0.9799, 0.6389], ["Ti", 0.8104, 0.7093, 0.4174], ["O", 0.2305, 0.9667, 0.4749], ["O", 0.5432, 0.5757, 0.5032], ["O", 0.3708, 0.6923, 0.8487], ["O", 0.1137, 0.016, 0.2534], ["O", 0.3703, 0.5042, 0.6317], ["N", 0.3541, 0.163, 0.8742], ["O", 0.6684, 0.225, 0.1834], ["O", 0.9513, 0.3763, 0.5629], ["O", 0.0071, 0.334, 0.3648], ["N", 0.5381, 0.795, 0.6657], ["O", 0.4404, 0.5725, 0.0558], ["O", 0.7687, 0.6914, 0.1519], ["O", 0.5218, 0.337, 0.6464], ["O", 0.3509, 0.1035, 0.3172], ["O", 0.3726, 0.8807, 0.2885], ["Ti", 0.5294, 0.7292, 0.8172], ["O", 0.0239, 0.8967, 0.7562], ["O", 0.9132, 0.4876, 0.2581], ["Ti", 0.8677, 0.9493, 0.4774], ["Ti", 0.3496, 0.5534, 0.4806], ["O", 0.0183, 0.9235, 0.5171], ["O", 0.7771, 0.8063, 0.8229], ["O", 0.4054, 0.1266, 0.6164], ["O", 0.7438, 0.9073, 0.0734], ["O", 0.7304, 0.225, 0.6396], ["O", 0.1017, 0.2295, 0.1724], ["O", 0.2291, 0.2737, 0.3928], ["O", 0.829, 0.0834, 0.4023], ["O", 0.8379, 0.8447, 0.3341], ["O", 0.7347, 0.4549, 0.6475], ["O", 0.2148, 0.2915, 0.6559], ["Ti", 0.474, 0.9497, 0.6763], ["Ti", 0.1995, 0.0928, 0.3701], ["O", 0.7834, 0.2487, 0.9706], ["N", 0.5433, 0.7758, 0.1552], ["O", 0.0415, 0.1728, 0.9603], ["N", 0.5722, 0.1588, 0.4317], ["Ti", 0.3089, 0.5992, 0.9534], ["O", 0.1638, 0.468, 0.2367], ["Ti", 0.1103, 0.2931, 0.5034], ["Ti", 0.57, 0.4893, 0.6438], ["Ti", 0.0038, 0.0459, 0.8452], ["Ga", 0.8801, 0.8217, 0.7052], ["N", 0.9795, 0.8487, 0.0006], ["O", 0.9572, 0.669, 0.7015], ["O", 0.8941, 0.629, 0.9601], ["O", 0.3735, 0.7156, 0.4612], ["Ga", 0.2716, 0.8297, 0.4028], ["O", 0.0184, 0.6485, 0.1655], ["O", 0.3023, 0.9606, 0.7009], ["Ti", 0.6625, 0.3226, 0.0566], ["Ti", 0.0845, 0.6076, 0.3181], ["O", 0.1804, 0.5467, 0.4699]]}, "run_times": ["r²SCAN and HSE06 on the channel's crystal in our DFT code (4 atoms): 11 s on 16 vCPUs (Intel Xeon).", "melt and quench of the insulator on the channel with PET-MAD, 10 runs (289 atoms): 580 to 1,475 s each on 16 vCPUs (AMD EPYC, Intel Xeon).", "r²SCAN relaxation of the stack in our DFT code, 10 runs (379 atoms): 404 to 750 s each on 16 vCPUs (Intel Xeon).", "melt, quench and vibrations of the glass with PET-MAD, on its energy's gradient, 6 runs (112 atoms): 4,351 to 4,649 s each on 4 vCPUs (AMD EPYC).", "r²SCAN relaxation of the glass in our DFT code, 6 runs (112 atoms): 147 to 460 s each on 16 vCPUs (AMD EPYC, Intel Xeon).", "levels of the glass in our DFT code, once with HSE06 and twice with dielectric-dependent PBE0, 6 runs (112 atoms): 397 to 775 s each on 16 vCPUs (AMD EPYC, Intel Xeon).", "r²SCAN bands of the glass on 2×2×2 k-points in our DFT code (112 atoms): 45 s on 16 vCPUs (Intel Xeon)."]}